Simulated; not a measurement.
{"property": "capture of carriers at a defect's level", "host": "monoclinic HfO₂", "formula": "HfO2", "space_group": "P2_1/c", "defect": "Si on a site of Hf next to W on a site of Hf", "symbol": "Si_Hf–W_Hf", "level": "(0/-1)", "method": "Every value is calculated by DFT, and not measured, in our plane-wave PAW DFT code. Each is under its method's name: the screened hybrid HSE06; DD-r²SCAN, which is r²SCAN with a share of 1/ε∞ = 0.22 of unscreened exact exchange; the middle-range hybrid HISS; or plain r²SCAN, whose gap is too narrow. The cell has 144 sites, on r²SCAN's lattice, with one mean-value k-point and smooth cutoffs centred on 510 eV (HSE06 and HISS) and 540 eV (DD-r²SCAN and r²SCAN). Each charge's start came from a search of many sites, shapes and spins in r²SCAN and HSE06, on an earlier build. HSE06 relaxed those starts. To find two states that a downhill path joins, one charge's structure is then given the other charge and relaxed. Each method relaxed both states at those spins, and followed each along the line through the minima, with closed shells kept unpolarised. Lower electronic states were searched for at both minima's structures, and not at the other points. The points take a looser SCF tolerance than the default, which moved a test's energy by under 0.2 meV. Where the carrier leaves its orbital on the defect, the difference of the two curves is extended as a straight line. Levels have Kumagai and Oba's correction (Phys. Rev. B 89, 195205), and count from that method's own band edges. The ions beyond the cell are added, as a second vibration that a point charge displaces, to the relaxation energies, Huang–Rhys factors, light, barriers and cross-sections. Cross-sections follow Alkauskas, Yan and Van de Walle (Phys. Rev. B 90, 075202), on each method's anharmonic curves. All take HSE06's electron–phonon coupling with the bands within 26 meV of the edge, uncorrected for the cell's charge, and a point charge's Sommerfeld factor at HSE06's harmonic mean mass. That analysis is by our own code. There is no spin–orbit coupling, dispersion term, vibrational entropy or narrowing of the gap by vibrations.", "lab_check": {"result": "This kind missed most of the marks that were set before it was compared with measurements. Only its levels passed. The figures are HSE06's, mostly for Si, Ge and GaN, and no gate oxide or silicon nitride was checked.", "levels": "Passed in HSE06 and DD-r²SCAN, and missed in the other two. 55 of 57 were found, and missed by 0.13 eV on average (10% of the gap), and by up to 0.67. DD-r²SCAN's missed by 0.13, HISS's by 0.18 and r²SCAN's by 0.28. Differences within a host missed by 0.14 eV, which is 90% of their mean size, though those over 0.2 eV had the right sign in 93% of pairs. The only three in oxides (Ga₂O₃ and ZnO) were all about 0.4 eV too shallow (34 to 71% of their depth). HSE06's gaps of GaN and AlN are 8% too narrow, and the other hybrids' 5 to 16% too wide. Oxides' gaps may be further off.", "relaxation_energies": "Missed. 20 were too large by 0.17 eV on average (53% of the measured mean), as an offset and not a factor, and the other hybrids' were larger still. In GaN about 0.07 eV of that comes from how the measured ones are defined. Changes within a host were good to 28%, and those over 0.1 eV had the right sign in 96% of pairs. Ten phonon energies were 37% too low, largely as they leave out the ions beyond the cell.", "light": "Missed. All 16 energies were too low, by 0.45 eV on average (17%; DD-r²SCAN's missed by 12% and HISS's by 11%) and by up to 1.3 in ZnO, though changes over 0.2 eV within a host all had the right sign. Ten widths in GaN were within 11% on average, but their order was unreliable.", "cross_sections": "Missed badly. 30 of 44 got a value. The 16 that release under three times their relaxation energy were off by a median factor of 10, and by up to 10⁵. The other 14 were off by a median factor of about 6,000, and by up to 10¹⁰ or more, nearly all too low, as were all 7 at attractive centres.", "barriers": "Missed. The cross-sections' own had a value for only 11, which missed by 0.02 eV on average, or as much as their size. Of the 16 classical barriers on the curves, 8 were under 0.1 eV, and the rest were 0.12 to 2.3 eV. So a high barrier or a small cross-section here doesn't show that the real capture is slow."}, "known_error": "A random sample, of 69 levels of 25 defects, was repeated in HSE06 in a cell about twice as large, at one k-point. In gaps over 2 eV the levels moved by 0.3% of the gap on average, the relaxation energies by 1.5% of their mean and the barriers by 5% of theirs. In narrower gaps those were 1.3%, 7% and 27%, the last mostly in a few cases. Cross-sections typically moved under twofold, but at worst by over 10⁵ (in Ge). By the later, fuller set of those repeats, about one in nine distances between the minima, and one in seven Huang–Rhys factors, moved by 10% or more. Searching 26 crossings in all coordinates changed their barriers by about 20% of their mean, and lowered 5 by over 0.1 eV. In a small cell, VASP's HSE06 repeated 172 sums of the two relaxation energies to 0.3% of their mean in the wider gaps, and to 0.5% in the narrower. In one more it ended in another electronic state, and was 55% higher. A barrier that rests on an extended curve is rough. Searching 61 defects again, with three times the random moves, found a lower state at 7 of their 183 stable charges (4%).", "definitions": "Q is the mass-weighted distance along the straight line from the higher charge's minimum (x = 0) to the lower's (x = 1). A charge's relaxation energy is its energy at the other's structure above its own minimum. Its phonon energy is from the cell's curvature along Q about that minimum, and its Huang–Rhys factor counts the phonons in its relaxation. A barrier on the curves is the least classical energy at which the two states meet, with the carrier at its band's edge. Tunnelling or a crossing off the line can make a real activation energy far lower, and a repulsive centre's field adds to it. Marcus's is (released − λ)²/4λ, for the mean relaxation energy λ, where the two are within twofold. A capture is inverted if it releases more than the final charge's relaxation energy. Light's energies are vertical ones, between the level and that band's edge. They're given where they lie in the gap and both charges keep the carrier on the defect, and don't show that it glows. A width is at half height, for a Gaussian. It takes one vibration along the line for all those in the cell, and so is narrower than they would give wherever soft and stiff ones both take part. A cross-section is for direct capture by many phonons alone, into one final structure, and is the coefficient over √(3kT/m), with the density-of-states mass. It leaves out capture through excited or hydrogen-like states, other vibrations, Auger capture and light, so a real one can be far larger. The carrier is taken to be in its band, though many oxides trap holes by themselves. A host's atom between the sites, with an empty site beside it, has sometimes just swung aside by about 1 Å, with its bonds whole. A small v is a vacancy.", "notes_with_values_in_HSE06_unless_they_name_another_method": ["In this host HSE06 traps a hole with no defect, about 0.11 eV from its band's edge. So a defect binds one only by as much as its level is deeper than that.", "Some of these results are doubtful; see the notes after them."], "band_gap_eV": {"HSE06": 5.72, "DD-r²SCAN": 6.58, "HISS": 6.58, "r²SCAN": 4.59}, "level_above_valence_band_eV": {"HSE06": 5.07, "DD-r²SCAN": 5.63, "HISS": 5.82, "r²SCAN": 4.23}, "distance_between_the_minima_u½Å": {"HSE06": 3.75, "DD-r²SCAN": 3.61, "HISS": 3.32, "r²SCAN": 3.85}, "longest_move_of_an_atom_Å": {"HSE06": 0.19, "DD-r²SCAN": 0.19, "HISS": 0.18, "r²SCAN": 0.19}, "part_of_each_relaxation_energy_from_ions_beyond_the_cell_eV": 0.28, "states": [{"charge": 0, "net_spin_μB": 2, "structure_in_HSE06": "One Si lies 0.53 Å from a 7-fold site of Hf, with 4 O at 1.64 to 1.72 Å. One W lies on a 7-fold site of Hf, with 7 O at 2.03 to 2.36 Å. Those two atoms are 3.65 Å apart.", "relaxation_energy_eV": {"HSE06": 1.08, "DD-r²SCAN": 1.11, "HISS": 1.1, "r²SCAN": 1.01}, "phonon_energy_meV": {"HSE06": 22, "DD-r²SCAN": 23, "HISS": 25, "r²SCAN": 21}, "Huang_Rhys_factor": {"HSE06": 39.0, "DD-r²SCAN": 39.0, "HISS": 36.0, "r²SCAN": 39.0}}, {"charge": -1, "net_spin_μB": 1, "structure_in_HSE06": "One Si lies 0.53 Å from a 7-fold site of Hf, with 4 O at 1.65 to 1.72 Å. One W lies on a 7-fold site of Hf, with 7 O at 2.05 to 2.35 Å. Those two atoms are 3.62 Å apart.", "relaxation_is_a_rough_one_from_an_extended_curve_in": "r²SCAN", "relaxation_energy_eV": {"HSE06": 0.82, "DD-r²SCAN": 0.86, "HISS": 0.9, "r²SCAN": 0.73}, "phonon_energy_meV": {"HSE06": 20, "DD-r²SCAN": 21, "HISS": 23, "r²SCAN": 18}, "Huang_Rhys_factor": {"HSE06": 30.0, "DD-r²SCAN": 31.0, "HISS": 30.0, "r²SCAN": 28.0}}], "electron_capture": {"reaction": "Si_Hf–W_Hf(0) + e⁻ → Si_Hf–W_Hf(-1)", "centre": "neutral", "energy_released_eV": {"HSE06": 0.65, "DD-r²SCAN": 0.95, "HISS": 0.76, "r²SCAN": 0.36}, "barrier_rests_on_an_extended_curve_in": "DD-r²SCAN and r²SCAN", "barrier_on_the_curves_eV": {"HSE06": 0.01, "DD-r²SCAN": 0.0, "HISS": 0.01, "r²SCAN": 0.06}, "Marcus's_barrier_eV": {"HSE06": 0.02, "DD-r²SCAN": 0.0, "HISS": 0.01, "r²SCAN": 0.08}, "emitted_light_eV": {"DD-r²SCAN": 0.09}, "absorbed_light_that_frees_the_carrier_eV": {"HSE06": 1.73, "DD-r²SCAN": 2.06, "HISS": 1.86, "r²SCAN": 1.37}, "doubts_on_the_cross_section": "A value over 2.7e-14 cm² passes what s-wave scattering allows at 300 K, so it only shows that the capture is very fast.", "direct_multiphonon_cross_section_at_300_K_cm²": {"HSE06": 1e-13, "DD-r²SCAN": 1.3e-13, "HISS": 8.7e-14, "r²SCAN": 1.9e-14}, "its_range_among_the_hybrids_in_decades": 0.2, "in_HSE06": {"coupling_eV_per_u½Å": 0.057, "coupling_taken_at": "Si_Hf–W_Hf(-1)", "Sommerfeld_factor_at_300_K": 1.0, "coefficient_at_300_K_cm³_per_s": 9.5e-07, "cross_section_cm²": {"150 K": 1.6e-13, "450 K": 7.6e-14}, "its_activation_energy_near_300_K_eV": -0.02}}, "hole_capture": {"reaction": "Si_Hf–W_Hf(-1) + h⁺ → Si_Hf–W_Hf(0)", "centre": "attractive", "energy_released_eV": {"HSE06": 5.07, "DD-r²SCAN": 5.63, "HISS": 5.82, "r²SCAN": 4.23}, "barrier_on_the_curves_eV": {"HSE06": "over 2.5", "DD-r²SCAN": "over 2.5", "HISS": "over 2.5", "r²SCAN": "over 2.5"}, "Marcus's_barrier_eV": {"HSE06": "over 2.5", "DD-r²SCAN": "over 2.5", "HISS": "over 2.5", "r²SCAN": "over 2.5"}, "emitted_light_eV": {"HSE06": 3.99, "DD-r²SCAN": 4.52, "HISS": 4.72, "r²SCAN": 3.22}, "its_width_at_0_K_eV": {"HSE06": 0.48, "DD-r²SCAN": 0.49, "HISS": 0.5, "r²SCAN": 0.47}, "absorbed_light_that_frees_the_carrier_eV": {"DD-r²SCAN": 6.49}, "doubts_on_the_cross_section": "In HSE06 the capture releases over three times its relaxation energy, where one vibration gives far too little, and other routes usually take over. An attractive centre often captures much faster through its hydrogen-like states.", "direct_multiphonon_cross_section_at_300_K_cm²": {"HSE06": "under 1e-24", "DD-r²SCAN": "under 1e-24", "HISS": "under 1e-24", "r²SCAN": "under 1e-24"}, "in_HSE06": {"coupling_eV_per_u½Å": 0.0028, "coupling_taken_at": "Si_Hf–W_Hf(0)", "Sommerfeld_factor_at_300_K": 15.0}}, "agreement_between_methods": {"the_level_lies": {"in the gap's upper half": "HSE06, DD-r²SCAN, HISS and r²SCAN"}, "the_lower_barrier_on_the_curves_is": {"the electron's": "HSE06, DD-r²SCAN, HISS and r²SCAN"}, "the_electron's_capture_is": {"not inverted": "HSE06, HISS and r²SCAN", "inverted": "DD-r²SCAN"}, "the_hole's_capture_is": {"inverted": "HSE06, DD-r²SCAN, HISS and r²SCAN"}, "range_of_λ_among_the_hybrids_as_percent_of_its_mean": 5}, "atoms_in_HSE06": {"orbital_that_takes_the_carrier": "By Löwdin's projections at x = 0.5 and one k-point, which can make like atoms differ, it has 64% on W1 (mostly d) and 8% on Hf2 (mostly d), and 3% on the half of the atoms that is furthest from the defect.", "bonds_and_near_distances_that_change_most_Å_from_0_to_-1": ["Hf3–O10 2.223 → 2.118", "O6–W1 2.027 → 2.132", "Hf2–O12 1.993 → 2.088", "O7–W1 2.045 → 2.135", "Hf1–O10 2.242 → 2.179", "O11–Hf4 2.273 → 2.214"], "columns": "atom | place at x = 0, in Å from the defect's middle | move to x = 1, in Å | moments at x = 0 and 1, in μB | Bader charges likewise", "nearest_atoms": ["Si1 | 1.33 1.23 0.17 | 0.00 0.04 0.02 | 0.01 0.00 | 3.27 3.26", "W1 | -1.33 -1.23 -0.17 | 0.12 -0.02 -0.09 | 1.54 0.83 | 2.50 2.10", "O1 | 2.61 0.23 0.44 | 0.00 0.03 0.00 | 0.00 0.00 | -1.53 -1.53", "O2 | 1.92 2.60 -0.56 | 0.01 0.04 0.01 | 0.00 0.00 | -1.55 -1.55", "O3 | 0.32 0.32 -0.83 | 0.01 0.10 -0.01 | 0.03 0.01 | -1.54 -1.55", "O4 | 1.43 1.81 1.78 | 0.03 0.03 0.02 | 0.00 0.00 | -1.52 -1.53", "O5 | -2.00 -0.59 -1.97 | -0.03 0.01 -0.04 | 0.04 0.03 | -1.33 -1.34", "O6 | -2.58 0.23 0.48 | 0.04 0.04 -0.05 | 0.06 0.01 | -1.31 -1.31", "O7 | -3.02 -2.35 -0.47 | 0.01 -0.03 -0.04 | 0.04 0.01 | -1.31 -1.32", "O8 | -0.43 -0.40 1.49 | 0.06 0.00 -0.03 | 0.04 0.03 | -1.32 -1.33", "O9 | -0.79 -2.81 1.16 | 0.02 -0.01 0.01 | 0.04 0.03 | -1.36 -1.37", "O10 | -0.30 -2.76 -1.40 | -0.05 -0.18 0.03 | 0.04 0.01 | -1.39 -1.39", "Hf1 | 0.80 -3.86 0.21 | -0.01 -0.04 0.01 | 0.02 0.02 | 2.77 2.77", "Hf2 | 1.30 -1.75 -2.40 | -0.12 0.04 0.10 | 0.01 -0.03 | 2.75 2.67", "Hf3 | -0.98 -4.32 -2.83 | 0.00 -0.03 0.01 | 0.01 0.00 | 2.77 2.76", "O11 | 0.13 -5.33 -1.21 | 0.02 -0.08 0.01 | 0.00 0.00 | -1.41 -1.41", "O12 | 2.43 -3.22 -3.14 | -0.05 -0.01 0.05 | 0.00 0.00 | -1.35 -1.36", "Hf4 | 1.25 -6.90 -2.41 | 0.00 -0.01 0.01 | 0.00 0.00 | 2.77 2.77"]}, "curves_in_HSE06": {"columns": "x | Q in u½Å | the cell's energy in eV above its own minimum, of Si_Hf–W_Hf(0) | of Si_Hf–W_Hf(-1). Brackets mark a point that the curve leaves out, as one charge's electrons are changing their state there or before it, and a dash one that wasn't obtained.", "points": ["-1.72 | -6.46 | 2.606 | –", "-1.28 | -4.79 | 1.407 | –", "-0.85 | -3.17 | 0.607 | –", "-0.42 | -1.56 | 0.145 | (0.916)", "0.00 | 0.00 | 0.000 | 0.539", "0.25 | 0.94 | 0.051 | 0.323", "0.50 | 1.88 | 0.201 | 0.152", "0.75 | 2.81 | 0.449 | 0.040", "1.00 | 3.75 | 0.795 | 0.000", "1.47 | 5.53 | 1.724 | 0.165", "1.89 | 7.08 | 2.862 | 0.627", "2.29 | 8.60 | 4.296 | 1.426", "2.70 | 10.12 | 6.080 | 2.630"]}, "host_crystal": {"primitive_cell_Å": ["5.1136 0.0000 -0.0068", "0.0000 5.1816 0.0000", "-0.8647 0.0000 5.2237"], "supercell_matrix": [[-1, 2, -1], [1, 2, 1], [2, -1, -1]], "nearest_image_Å": 12.4, "means_over_directions_in_r²SCAN": {"optical_permittivity": 4.55, "static_permittivity": 17.6, "mean_longitudinal_optical_phonon_meV": 83}, "masses_of_one_band_and_valley_in_HSE06": {"electron": {"density_of_states": 1.6, "harmonic_mean": 1.3}, "hole": {"density_of_states": 3.1, "harmonic_mean": 2.7}}}, "notes_on_the_results": {"notes_with_values_in_HSE06_unless_they_name_another_method": ["This Si_Hf–W_Hf(-1) lies 0.32 eV above the lowest that was found at that charge, and so is metastable. The level between the two charges' lowest states is at 4.75 eV from the valence band's edge."]}, "run_times": ["HSE06 relaxation and search for lower electronic states in our DFT code, 4 runs (144 atoms): 31 to 82 s each on one H100.", "HSE06 in our DFT code: both charges' relaxations, the points of both curves, and the searches for lower electronic states (144 atoms): 315 s on one H100.", "HSE06 relaxation of the perfect supercell, and band edges in the primitive cell, in our DFT code (144 atoms): 19 s on one H200.", "HSE06 electron–phonon couplings with the band edges in our DFT code (144 atoms): 219 s on one H100.", "DD-r²SCAN in our DFT code: both charges' relaxations, the points of both curves, and the searches for lower electronic states (144 atoms): 452 s on one H100.", "DD-r²SCAN relaxation of the perfect supercell, and band edges in the primitive cell, in our DFT code (144 atoms): 17 s on one H200.", "HISS in our DFT code: both charges' relaxations, the points of both curves, and the searches for lower electronic states (144 atoms): 439 s on one H100.", "HISS relaxation of the perfect supercell, and band edges in the primitive cell, in our DFT code (144 atoms): 49 s on one H200.", "r²SCAN in our DFT code: both charges' relaxations, the points of both curves, and the searches for lower electronic states (144 atoms): 1,646 s on 32 vCPUs (AMD EPYC 9755).", "r²SCAN relaxation of the perfect supercell, and band edges in the primitive cell, in our DFT code (144 atoms): 20 s on 32 vCPUs (AMD EPYC)."]}